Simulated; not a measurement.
{"formula": "Sb2AsP", "space_group": "Cm", "property": "refractive index and optical absorption", "method": {"name": "r²SCAN+rVV10 by independent particles, moved to HSE06's gap, without excitons, local fields, phonons or spin–orbit coupling", "program": "dft", "known_error": "In our tests on 54 crystals with direct gaps over 1.2 eV, it missed the refractive index measured below the gap by 3% on average, while Abbe numbers were about a quarter too high, and absorption near the edge was often only half the measured."}, "notes": ["Local fields would lower the index and the absorption most for light polarised perpendicular to its layers. In our tests on four layered semiconductors, that index less the one within the layers was 0.2 to 0.6 too high, so a large birefringence may be half the real one, and a small one many times too small or of the wrong sign. If p, d or f levels of Sb form a band edge, spin–orbit coupling mixes them, which can shrink the spread between polarisations.", "Coordinates of k are in the reciprocal axes of the conventional cell."], "caution": "Some of these results are doubtful; see the notes after them.", "structure": {"cell": {"a": 11.614, "b": 3.912, "c": 4.641, "beta": 90.37}, "sites": [["Sb", "2a", 0, 0, 0], ["Sb", "2a", 0.2665, 0, 0.4757], ["As", "2a", 0.4903, 0, 0.6112], ["P", "2a", 0.7849, 0, 0.1112]], "relaxed_in": "r²SCAN+rVV10", "starting_structure": "a calculated one from the Alexandria database"}, "values": {"refractive_index_at_long_wavelengths": 4.46, "electronic_permittivity": 19.9, "refractive_index_at_589_nm": 5.06, "refractive_index_at_589_nm_by_polarisation": {"at 6° from a": 4.27, "nearly perpendicular to the ab plane": 4.92, "along b": 5.87}, "birefringence_at_long_wavelengths": 0.433, "birefringence_at_589_nm": 1.598, "abbe_number": null, "onset_of_direct_absorption_at_1_per_μm_eV": 0.61, "onset_above_band_gap_eV": 0.22, "onset_of_direct_absorption_at_10_per_μm_eV": 1.58, "direct_absorption_at_589_nm_per_μm": 27, "efficiency_of_an_ideal_solar_cell_0.5_μm_thick_by_direct_absorption_percent": 8.2}, "ground_state": {"method": "r²SCAN+rVV10", "program": "dft", "energy_above_hull_meV_per_atom": 57, "magnetic_order": "none"}, "notes_on_the_results": {"notes": ["Every transition is moved up by 0.19 eV, which makes the least direct gap 0.61 eV, as in HSE06. The band gap in HSE06 is 0.39 eV, and without phonons nothing is absorbed between the two.", "The transition across r²SCAN+rVV10's least direct gap, at a point near k = (0.88, 0, 0.01), is allowed: its Kane energy 2|p|²/m is 1.19 eV, as a mean over polarisations.", "Some polarisation reaches 1 per μm at 0.61 eV, and at 1.02 eV all of them do, a spread of 0.41 eV. The first polarisation lies perpendicular to the bc plane and the last along b, 90° apart.", "Up to 8 eV, the mean ε₂, smoothed by 0.1 eV, has a peak of 28 at 2.8 eV.", "Light of 589 nm lies above the direct gap, so the index there is the real part of a complex one, which we haven't tested and which can change fast with the wavelength. The mean index doesn't rise from 656 nm to 486, where it is 5.06 and 4.98, so it has no Abbe number.", "Sunlight (AM1.5G) offers 67.1 mA/cm² above the band gap of 0.39 eV, of which a film 500 nm thick on a mirror, with no reflection at its front, absorbs 61.5 by direct transitions. With only the radiative loss of a perfect absorber with that gap, a film's efficiency would be 8.2%.", "Spin–orbit coupling, which is left out, narrows the least direct gap by 0.06 eV, and may move the onsets by as much.", "The onsets share the error of HSE06's gap. In our tests on 27 semiconductors to which it gave under 1 eV, HSE06 missed the measured gap by 0.2 eV on average.", "The remaining notes are on the crystal's structure and ground state.", "In r²SCAN+rVV10, a gap as narrow as this crystal's is often half the real one, or less."]}, "run_times": {"this_property": ["HSE06 single point with band energies, 2 runs (4 atoms, 144 k-points): 15 s (bands at 5 k-points) and 20 s (bands at 12 k-points) on 16 vCPUs (AMD EPYC).", "r²SCAN+rVV10 single point with independent-particle optics (4 atoms, 288 k-points, 144-point k-mesh for the optics, 45 bands, k·p interpolation between the k-points): 29 s on 4 vCPUs (AMD EPYC).", "r²SCAN+rVV10 single point with independent-particle optics (4 atoms, 288 k-points, 1 k-point for the optics, 6 empty bands): 24 s on 4 vCPUs (AMD EPYC).", "Together these used 13 vCPU-minutes."]}}